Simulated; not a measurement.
{"fragment": "Hf(CH3O)(MeCp)2(CH2)", "formula": "HfC14H19O", "abbreviations": {"MeCp": "methylcyclopentadienyl, C6H7"}, "face": "HfSi(210)", "about": "Part of a network of reactions for the thermal atomic layer deposition of HfSi on itself. The slab was cut from the crystal at rev-vdW-DF2's lattice (a = 6.878, b = 3.778, c = 5.234 Å), and is 6.0 Å thick, with its lowest 42% of atoms held and Si outermost. In rev-vdW-DF2 it had the lowest surface energy of 39 endings of 9 low-index faces that aren't polar, each in its smallest cell, at chemical potentials midway between those of the film's equilibria with its two neighbouring solids. In rev-vdW-DF2's tests of this slab with Cl, CO and an adatom, a finer k-mesh than the energies' moved an energy of adsorption by up to 0.004 eV (0.2%), a wider cell (where the site was the same) by 0.009 eV (0.5%), and more held layers by 0.07 eV (4.1%), where the percentages are of those energies' mean size.", "method": "Plane-wave PAW DFT. rev-vdW-DF2 made the structures and vibrations, from starts that learned potentials proposed, and r²SCAN+rVV10, optB88-vdW and RPBE are single points on those structures. optB88-vdW is close kin to rev-vdW-DF2, so their agreement shows little, and RPBE has no dispersion, so it binds large fragments too weakly. A star marks what is adsorbed. Each fragment is alone in its cell on a clean face, where a film that grows is crowded and rough. Energies are electronic, with no zero-point energy unless they say so. The slab is Hf48Si48, with its lowest 40 atoms held, in a cell of 2.14 nm² by 25 Å, with a dipole correction. Its k-mesh is 2×2 shifted for structures and 2×2 shifted for energies, which are extrapolated from a Gaussian smearing of 0.2 eV. Each energy had a search for lower electronic states. rev-vdW-DF2's also tested for a magnet, and the other methods have spin only where it found one. Free molecules and solids were relaxed in rev-vdW-DF2 too, in cells and meshes of their own, and each method has one cutoff for them and the slab. Atoms count as bonded within 1.22 times the sum of their covalent radii plus 0.1 Å, and hollows of different stacking aren't told apart. Wavenumbers are with the slab held still, so by the reduced mass the stretch of a bond to one of its atoms is too low, by up to about half where that atom is much the lighter.", "search": "The learned potential PET-MAD relaxed 112 starts, which were made by docking it at random sites. It then tried 96 changes to the lowest. Another learned potential relaxed 144 more starts. DFT relaxed 4 of the proposed structures.", "known_errors": ["Against 9 binding energies of H, O and small molecules on Ru, Rh and Ir, derived from measurements, the mean absolute error was 0.33 eV (29% of the mean size) in rev-vdW-DF2, 0.49 (43%) in r²SCAN+rVV10, 0.33 (29%) in optB88-vdW and 0.29 (25%) in RPBE. In rev-vdW-DF2, all of them were too strong. RPBE's error is mostly that of NH₃ and two alkanes, which it binds too weakly or not at all. In rev-vdW-DF2, 7 differences between them of over 0.2 eV (0.61 on average) were 25% off, and 100% had the right sign. So rev-vdW-DF2 missed our pass mark (0.2 eV and 25%, with differences under 50% off and 85% right in sign). Trends between faces are barely tested. No measured case had a halogen, a precursor or a large ligand, or was on Mo or a compound.", "In all 26 whole reactions that were checked against tabulated enthalpies (of metal halides, carbonyls and RuO₄), all four methods put the way from the gaseous precursor to the film too far uphill, by a mean 1.6 to 1.9 eV a molecule (47% to 57% of the mean size). Their spread doesn't show this error, and how it's shared among the steps is unknown.", "A random 75 early fragments were searched again, about three times as hard and from another seed. In rev-vdW-DF2 that found a state over 0.1 eV lower (3% of a mean formation energy) in 6 of them, by at most 0.8 eV. The larger ones among them had had about 50 to 65 starts on PET-MAD, where later ones have 112."], "first_starts_that_became_something_else_on_PET-MAD": {"Hf(cyclo[C(CH3)CH(CH2)CHCHCH])(CH3O)(MeCp)*": 15, "Hf(cyclo[C(CH3)CHCH(CH2)CHCH])(CH3O)(MeCp)*": 11, "Hf(CH3O)(MeCp)2* + CH2*": 5, "Hf(CH3O)(MeCp)(CH2)* + (MeCp)*": 3, "others": 5}, "formation_energy_eV": {"reaction": "Hf(solid) + 14 CH4(g) + H2O(g) → Hf(CH3O)(MeCp)2(CH2)* + 19.5 H2(g)", "rev-vdW-DF2": 9.26, "r²SCAN+rVV10": 10.62, "optB88-vdW": 8.93, "RPBE": 14.01, "range": "5.08 eV, 47% of their mean size (1.69 eV without RPBE)", "signs": "agree"}, "in_rev-vdW-DF2": {"bonded": "Hf to 1 Hf and 1 Si; C to 2 Hf and 1 Si; H to 1 Hf; O to 1 Hf", "bonds_to_the_slab_Å": {"Hf1–Si(s)": [2.84], "Hf1–Hf(s)": [3.54], "C2–Si(s)": [1.92], "C2–Hf(s)": [2.62, 2.68], "H4–Hf(s)": [2.31], "O35–Hf(s)": [2.12]}, "own_bonds_Å": {"Hf1–C2": 2.45, "Hf1–C9": 2.61, "C5–C9": 1.49, "Hf1–C10": 2.5, "C9–C10": 1.41, "Hf1–C12": 2.47, "C10–C12": 1.43, "Hf1–C14": 2.54, "C12–C14": 1.42, "Hf1–C16": 2.59, "C9–C16": 1.43, "C14–C16": 1.42, "Hf1–C22": 2.55, "C18–C22": 1.5, "Hf1–C23": 2.53, "C22–C23": 1.43, "Hf1–C25": 2.53, "C23–C25": 1.41, "Hf1–C27": 2.51, "C25–C27": 1.42, "Hf1–C29": 2.54, "C22–C29": 1.42, "C27–C29": 1.42, "Hf1–O35": 2.17, "C31–O35": 1.43}, "bader_charge_e": -0.93, "bader_charges_e": {"Hf1": 2.04, "C2": -1.2, "C5": 0.02, "C9": -0.11, "C10": -0.17, "C12": -0.17, "C14": -0.12, "C16": -0.17, "C18": 0.04, "C22": -0.13, "C23": -0.16, "C25": -0.14, "C27": -0.16, "C29": -0.14, "C31": 0.47, "O35": -1.21}, "work_function_eV": {"clean": 4.4, "with_it": 3.46}, "d_band_centre_of_the_bonded_atoms_when_clean_eV": 1.4, "largest_move_of_a_slab_atom_Å": 0.24, "wavenumbers_cm-1": "34 52 53 57 77 82 95 115 119 124 157 166 172 198 205 226 248 256 272 280 294 305 313 327 328 331 335 357 456 534 586 594 599 599 603 627 632 738 787 789 801 804 839 843 846 864 881 889 901 928 928 950 968 992 1004 1013 1019 1032 1038 1050 1059 1064 1124 1142 1218 1226 1234 1245 1285 1348 1349 1361 1372 1381 1385 1400 1411 1413 1416 1427 1430 1434 1447 1451 1484 1486 2748 2866 2888 2898 2931 2958 2969 2982 2992 2995 3007 3032 3043 3109 3124 3133 3139 3144 3151", "poses_and_their_eV_above_it_on_the_structures_mesh": [["Hf to 1 Hf and 1 Si; C to 2 Hf and 1 Si; H to 1 Hf; O to 1 Hf", 0.0], ["Hf to 1 Hf and 1 Si; C to 1 Hf and 1 Si; O to 1 Hf", 0.04], ["Hf to 1 Hf and 1 Si; C to 1 Hf and 1 Si; O to 1 Hf", 0.05]], "structure_Å": "Hf1 0.00 0.00 2.70; C2 -1.96 -0.26 1.24; H3 -2.56 -1.10 1.66; H4 -2.56 0.67 1.39; C5 -2.30 -2.90 3.24; H6 -3.11 -2.21 3.54; H7 -2.41 -3.81 3.85; H8 -2.48 -3.23 2.20; C9 -0.94 -2.32 3.44; C10 -0.51 -1.58 4.57; H11 -1.16 -1.26 5.38; C12 0.90 -1.42 4.50; H13 1.52 -0.92 5.25; C14 1.35 -2.06 3.32; H15 2.38 -2.12 2.95; C16 0.22 -2.58 2.65; H17 0.24 -3.20 1.75; C18 -3.05 1.23 4.16; H19 -3.55 2.06 4.68; H20 -3.61 1.05 3.23; H21 -3.15 0.33 4.79; C22 -1.62 1.57 3.89; C23 -1.11 2.28 2.76; H24 -1.71 2.57 1.89; C25 0.27 2.50 2.93; H26 0.93 2.99 2.22; C27 0.65 1.92 4.17; H28 1.64 1.94 4.61; C29 -0.52 1.37 4.76; H30 -0.57 0.89 5.74; C31 3.17 0.52 2.73; H32 2.98 0.17 3.75; H33 3.46 1.59 2.76; H34 3.99 -0.06 2.29; O35 1.99 0.37 1.92; Hf(s) 1.97 0.54 -0.19; Si(s) -0.55 -0.43 -0.05; Hf(s) -2.98 1.05 -0.86; Hf(s) -2.57 -2.18 -0.43"}, "run_times": ["a search for a fragment's poses with the learned potential PET-MAD (131 atoms): 1,692 s on 16 vCPUs (AMD EPYC).", "relaxations with a learned potential, and not DFT (131 atoms): 41 s on one shared H100.", "rev-vdW-DF2 relaxation of a slab, 5 runs (96 to 131 atoms): 89 to 1,390 s each on 16 vCPUs (AMD EPYC, Intel Xeon).", "rev-vdW-DF2 single point on a slab, with a search for lower electronic states, 4 runs (96 to 131 atoms): 130 to 1,657 s each on 16 vCPUs (AMD EPYC, Intel Xeon).", "r²SCAN+rVV10 single point on a slab, with a search for lower electronic states, 2 runs (96 to 131 atoms): 277 to 327 s each on 16 vCPUs (AMD EPYC, Intel Xeon).", "optB88-vdW single point on a slab, with a search for lower electronic states, 2 runs (96 to 131 atoms): 118 to 138 s each on 16 vCPUs (AMD EPYC, Intel Xeon).", "RPBE single point on a slab, with a search for lower electronic states, 2 runs (96 to 131 atoms): 66 to 130 s each on 16 vCPUs (AMD EPYC, Intel Xeon).", "rev-vdW-DF2 force constants of an adsorbate by finite differences in the DFT code, 6 runs (131 atoms): 1,950 to 3,505 s each on 16 vCPUs (AMD EPYC, Intel Xeon)."]}